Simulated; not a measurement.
{"formula": "La2Pd3AuSb4", "space_group": "P-4m2", "property": "orbital make-up of the electronic states", "method": {"name": "r²SCAN, with Löwdin's projections of the states", "program": "our DFT code", "known_error": "In our tests on 61 crystals, our DFT code and VASP agreed within 0.05 eV on a centre and 1 point on a share nine times in ten, but another choice of orbitals often changes a share by 10 to 60% of itself, and typically moves a centre by 0.1 eV, or by 0.3 for an early metal's d and 0.7 for a metal's p."}, "notes": ["Our DFT code projects the states on free atoms' orbitals, made orthogonal by Löwdin's method, and our own script averages over energy, so counts and shares are approximate.", "A shell's centre is the mean energy of the middle 80% of its filled states, over all its element's atoms, and its marks are the means around their 10% and 90% points. Its count includes its share of the bonds, so a formally empty shell has one too.", "Energies are from the Fermi level, and states are counted down to −12 eV, or −17 for La 5d, Sb 5s and Sb 5p. A shell may have gaps between its marks, so its centre is a mean and needn't be a level. Weight in a distant band can pull a mark far out, and the centre too.", "Densities of states are of both spins, and are converged to about 5%, except beside narrow peaks and in dips. Those at the Fermi level are averaged over about 0.1 eV, so beside a steep edge they take in its tail.", "The rest of the states lies in shells that aren't named, such as most elements' outer s, or in no orbital, as between the atoms. Most metals' empty p shells aren't projected on, so their neighbours' counts and shares take in part of that weight.", "The d shell of La is wide enough to take in part of the neighbours' states, so its weight in the filled states and at the Fermi level can be too high.", "The f shell of La is empty in the free atom, so its count is mixed in from other states, and its weight in the filled states and at the Fermi level depends much on the projection.", "These states are calculated without spin–orbit coupling, which would split Au 5d and Sb 5p."], "structure": {"cell": {"a": 4.714, "c": 10.535}, "sites": [["La", "2g", 0, 0.5, 0.2439], ["Pd", "1a", 0, 0, 0], ["Pd", "2g", 0, 0.5, 0.6204], ["Au", "1b", 0.5, 0.5, 0], ["Sb", "1c", 0.5, 0.5, 0.5], ["Sb", "1d", 0, 0, 0.5], ["Sb", "2g", 0, 0.5, 0.8672]], "relaxed_in": "r²SCAN", "starting_structure": "a calculated one from the Alexandria database"}, "values": {"filled_shells": {"La 5d": {"electrons_per_atom": 2.1, "centre_eV": -2.6, "lower_mark_eV": null, "upper_mark_eV": -0.5}, "La 4f": {"electrons_per_atom": 0.2, "centre_eV": -1.64, "lower_mark_eV": -5.0, "upper_mark_eV": -0.2}, "Pd 4d": {"electrons_per_atom": 9.3, "centre_eV": -3.59, "lower_mark_eV": -5.2, "upper_mark_eV": -1.8}, "Au 5d": {"electrons_per_atom": 9.6, "centre_eV": -5.32, "lower_mark_eV": -6.1, "upper_mark_eV": -3.4}, "Sb 5s": {"electrons_per_atom": 1.6, "centre_eV": -9.97, "lower_mark_eV": -11.4, "upper_mark_eV": -3.6}, "Sb 5p": {"electrons_per_atom": 3.5, "centre_eV": -3.7, "lower_mark_eV": -6.2, "upper_mark_eV": -0.9}}, "states_at_the_fermi_level_per_eV_per_atom": 0.32, "mean_states_per_eV_per_atom_in_ranges_from_the_fermi_level": {"−1.5 to 0 eV": 0.47, "−0.3 to 0 eV": 0.35, "0 to 0.3 eV": 0.33, "0 to 1.5 eV": 0.65}, "shares_at_the_fermi_level_percent": {"Sb 5p": 37, "La 5d": 22, "Pd 4d": 20, "La 4f": 7, "Sb 5s": 4, "Au 5d": 2, "the rest": 7}, "states_at_the_fermi_level_per_eV_per_atom_of_its_element": {"La 5d": 0.35, "La 4f": 0.12, "Pd 4d": 0.22, "Au 5d": 0.078, "Sb 5s": 0.036, "Sb 5p": 0.3}}, "ground_state": {"method": "r²SCAN", "program": "our DFT code", "energy_above_hull_meV_per_atom": 36, "magnetic_order": "none"}, "notes_on_the_results": {"notes": ["Part of La 5d lies far down, among the s bands, which pull its lower mark down to −7.8 eV, so that isn't given as a value.", "Within 1.5 eV of the Fermi level the density of states, per eV and atom and averaged over about 0.1 eV, is highest (4.56) at the upper end of that range. Within 1.5 eV of the Fermi level it is lowest (0.30) at +0.60 eV."]}, "run_times": {"this_property": ["Our DFT code, r²SCAN single point with density of states (10 atoms, 256 k-points, 1,372-point k-mesh for the density of states): 45 s on 16 vCPUs (AMD EPYC)."]}}